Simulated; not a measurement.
{"formula": "Li2MgMnBr6", "space_group": "R3", "property": "magnetic ground state among collinear orders", "method": {"name": "r²SCAN+U (U = 1.7 eV on Mn)", "program": "dft", "known_error": "On oxides and halides with a U in our tests, it told rightly whether a magnet has a net moment or is an antiferromagnet in 158 of 184, missed measured ordered moments by 0.3 μB on average, and gave an order to 10 of 11 that really have none. Its competing phases and elements may have used any of our builds. Put on one zero, their energies agreed within 0.13 meV per atom in nine of ten, but about one magnetic run in fifty ended in another state."}, "notes": ["The moments are spins alone, and a site's is that within a sphere whose radius is about 0.4 of its atom's shortest bond.", "In our tests on five chlorides and bromides, the gap in r²SCAN with a U was up to 1.5 eV too narrow."], "caution": "Some of these results are doubtful; see the notes after them.", "structure": {"cell": {"a": 6.751, "c": 18.547}, "sites": [["Li", "3a", 0, 0, 0], ["Li", "3a", 0, 0, 0.4983], ["Mg", "3a", 0, 0, 0.6887], ["Mn", "3a", 0, 0, 0.1894], ["Br", "9b", 0.0209, 0.3491, 0.2637], ["Br", "9b", 0.0199, 0.6742, 0.7632]], "relaxed_in": "r²SCAN+U (U = 1.7 eV on Mn)", "starting_structure": "a calculated one from the Alexandria database"}, "values": {"magnetic_order": "antiferromagnetic", "kind_of_order_is_decided_in_this_method": true, "net_moment_μB_per_formula_unit": 0.0, "site_moments_μB": {"Mn": [4.56, -4.56]}, "list_of_orders": [{"order": "the ground state's order (spins opposed in none of the Mn–Mn pairs at 6.75 Å and all at 7.31 Å)", "energy_meV_per_magnetic_atom": -0.8}, {"order": "spins opposed in 2/3 of the Mn–Mn pairs at 6.75 Å and 2/3 at 7.31 Å", "energy_meV_per_magnetic_atom": -0.7}, {"order": "spins opposed in 2/3 of the Mn–Mn pairs at 6.75 Å and 1/3 at 7.31 Å", "energy_meV_per_magnetic_atom": -0.5}, {"order": "parallel spins", "energy_meV_per_magnetic_atom": 0}]}, "ground_state": {"method": "r²SCAN+U", "program": "dft", "energy_above_hull_meV_per_atom": 37}, "notes_on_the_results": {"notes": ["By their coarse meshes of k-points, the list's energies can be several meV off.", "The lowest orders that were compared lie within 1 meV per magnetic atom of each other, so in this method the crystal would order only below about 10 K, if at all, unless other pairs of spins couple more strongly.", "Spins are parallel out to 6.75 Å, and opposed in all of the Mn–Mn pairs at 7.31 Å and in all at 9.95 Å. The spins form alternating (001) layers, 6.2 Å apart. With its spins parallel, the net moment is 5.00 μB per formula unit, which counts the spin outside the spheres too.", "This is the lowest state found from four collinear starts. The list's distances and energies, per Mn, are from rougher runs with fewer k-points, on the structure relaxed from parallel spins. With the full k-points, and relaxed only where that promised a gain, this state lies 0.8 meV per Mn below parallel spins. Relaxing this order promised next to no gain, so its structure is the one to which the parallel start relaxed."]}}